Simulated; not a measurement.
{"material": "amorphous SiO₂/largely crystalline HfO₂ with an oxide layer of 50% Dy and 50% Y", "family": "dipole layers between amorphous silica and largely crystalline hafnia", "design": {"dopant": "Dy", "codopant": "Y", "share": 50}, "added_cations_1e14_per_cm2": {"Dy": 3.63, "Y": 3.63}, "method": "Learned potentials made this structure. NEP89 quenched the two films, and PET-MAD relaxed them, and then, with every mass set to 25 u, melted the middle of the stack at 5000 K, held it at 3200 K for 4.5 ps, cooled it to 1400 K in 9 ps and then to 100 K, and relaxed it. r²SCAN in our DFT code at 500 eV (PAW, Γ point, dipole correction) then relaxed it for up to 12 steps, towards 0.12 eV/Å. Atoms tagged 0 stayed where the potentials put them, and those tagged 2 moved as one body. The undoped stacks' and crystalline oxides' values were calculated beforehand in our DFT code, with the same PAW files. A threshold shift is the vacuum step of a blank, which is the same stack with a layer of HfO₂, less this stack's. The learned potential is poor for open 4f shells, so it melted Y in place of Dy, and only the DFT relaxation tells the two apart. There Dy is trivalent, with its 4f electrons held in the core, so their levels are left out of the gap.", "check_against_measurements": "This method missed its check: for six elements, differences between mean shifts were 0.32 V off, where 0.25 was allowed and predicting no change gives 0.44. That supports a large change's direction, and not its size. The other quantities are unchecked. Measured with Dy alone, in other stacks: about −0.25 V from a 1 nm cap, of which an unknown share reached the interface (Van Elshocht et al., Journal of Vacuum Science and Technology B 27, 209, 2009). Measured with Y alone, in other stacks: −0.14 V for 0.1 nm of its oxide, and −0.22 V for 0.7 nm (Zheng et al., IEEE Transactions on Electron Devices, 2022).", "limits": "There is no silicon channel, gate metal or fixed charge, and the layer was put at the interface by hand. The potentials have no explicit long-range electrostatics. PET-MAD's energies favour large dipoles more than r²SCAN's do, so it probably exaggerates differences between layers. The slab's free faces can set its gap. The melt's height is fixed by an assumed volume for each oxide, which the added thickness mostly repeats.", "note": "This is one small glass. Its step scatters from glass to glass by 0.6 to 1.2 V, depending on the layer, so only the mean of many is a prediction. A state's shares are as our DFT code divides it among the atoms, and another division would give other shares.", "caution": "Some of these results are doubtful; see the notes after them.", "zero_of_the_shifts": "The blank only adds HfO₂ to HfO₂, which should shift nothing, yet its vacuum step lies 0.26 ± 0.05 V from that of the stack with no layer, for an unknown cause. So the zero of these shifts is unsure by about that much, and those from the blank were mostly more negative than the measured ones.", "threshold_shift_of_all_cells_V": {"mean": -0.301, "standard_error": 0.07, "cells": 128, "mean_from_the_stack_with_no_layer": -0.036}, "r2SCAN": {"vacuum_step_hafnia_less_silica_eV": -0.441, "slab_gap_eV": 3.923, "highest_filled_state_shares": {"O": 0.95, "Si": 0.0, "Hf": 0.04, "Y": 0.01, "Dy": 0.0}, "lowest_empty_state_shares": {"O": 0.61, "Si": 0.04, "Hf": 0.05, "Y": 0.12, "Dy": 0.18}, "threshold_shift_V": -1.42, "largest_force_left_eV_per_angstrom": 0.085, "dopants": {"Dy": {"effective_coordination_number": 4.66, "oxygen_bond_angstrom": 2.214, "share_of_its_oxygens_on_Si": 0.5, "share_of_its_oxygens_on_Hf": 0.5}, "Y": {"effective_coordination_number": 5.44, "oxygen_bond_angstrom": 2.291, "share_of_its_oxygens_on_Si": 0.19, "share_of_its_oxygens_on_Hf": 0.86}}, "Si_O_Si_bridges": 43, "oxygens_on_one_Si": 11, "O_O_bonds": 0}, "structure_from_the_learned_potentials": {"cell_angstrom": [10.5, 10.5, 29.0], "elements": "O O O O Si O Si O O O O O Si O O Si Si Si O Si Si O O O Si O Si O O Si O O O Si O O O O O Si Si O O Si O O O O O Si Si O O O O O O Si Si O Si O O O Si Si O O Si O O Si O Hf Hf O O O O O O O O O O O O Hf O O Hf Hf O O O Hf Hf O O Hf O Hf Hf O Hf Hf Hf Hf O O Hf O Hf O O O O O O O O O O Hf O O O O Hf Hf Hf Hf O O O O Hf O Hf O O Hf O O Y Y O Y O O O Dy O Dy Y O O O O O O O Dy Dy", "tags": "01001111001000010100011011110001001000001110110010001011111100011010110121211222221112211222122211121112112111222212111121112122211212222221211111111111111111111111", "positions_angstrom": [[7.958, 3.794, 7.504], [6.203, 8.682, 9.938], [5.118, 6.359, 5.204], [9.864, 5.05, 5.954], [2.862, 9.791, 9.363], [0.64, 2.828, 9.509], [3.482, 3.995, 11.193], [9.118, 0.696, 12.612], [9.252, 0.925, 7.656], [0.346, 1.408, 5.523], [4.903, 3.145, 11.448], [6.62, 9.999, 7.518], [1.799, 3.466, 8.467], [5.679, 4.941, 7.293], [5.818, 0.955, 5.345], [1.122, 8.361, 11.322], [1.825, 1.175, 6.2], [6.173, 8.826, 11.585], [1.164, 7.209, 6.411], [4.845, 2.131, 5.896], [5.746, 4.946, 5.66], [6.558, 3.652, 9.56], [7.397, 2.455, 11.864], [1.703, 10.051, 6.206], [0.99, 1.374, 10.118], [4.792, 8.591, 12.32], [7.965, 6.336, 11.643], [7.017, 4.951, 11.837], [5.318, 7.782, 7.534], [0.31, 5.913, 6.985], [3.46, 8.271, 5.859], [3.945, 5.53, 11.27], [8.858, 8.914, 8.685], [5.643, 9.071, 8.467], [2.506, 8.998, 10.753], [2.117, 8.838, 8.285], [7.311, 4.863, 5.196], [4.976, 3.59, 5.144], [1.847, 2.175, 7.488], [2.095, 8.552, 6.686], [9.389, 7.487, 9.248], [0.423, 9.333, 12.452], [8.081, 0.681, 10.028], [9.296, 1.217, 6.026], [9.186, 6.015, 12.644], [2.992, 3.741, 9.57], [4.357, 10.012, 8.785], [9.771, 6.56, 8.011], [8.342, 6.579, 10.093], [6.4, 3.652, 7.977], [5.002, 7.804, 5.934], [8.697, 2.614, 5.45], [0.133, 7.85, 10.184], [8.28, 0.032, 5.477], [0.034, 0.126, 9.702], [1.609, 2.87, 16.298], [1.211, 9.28, 17.154], [9.105, 0.004, 8.961], [7.85, 0.881, 11.626], [1.509, 7.067, 12.182], [6.719, 10.214, 5.881], [3.318, 1.574, 5.622], [5.481, 2.404, 7.406], [0.961, 1.386, 11.722], [0.228, 0.452, 12.826], [8.514, 4.124, 6.008], [2.433, 0.819, 9.625], [6.064, 8.851, 5.256], [6.409, 3.563, 11.14], [6.728, 10.3, 12.022], [1.253, 4.799, 7.718], [8.413, 2.043, 16.699], [6.243, 2.451, 22.032], [4.164, 9.644, 19.559], [7.708, 2.449, 23.425], [0.877, 0.858, 14.207], [7.213, 5.808, 17.986], [0.99, 5.952, 22.035], [0.99, 9.456, 22.032], [0.993, 2.455, 22.042], [8.966, 9.465, 21.834], [3.754, 7.705, 23.791], [4.927, 1.013, 20.23], [3.084, 0.619, 15.934], [4.892, 7.612, 20.132], [6.56, 4.197, 23.854], [3.717, 9.466, 21.836], [8.867, 9.622, 16.487], [7.756, 3.938, 19.913], [3.752, 4.203, 23.802], [5.13, 7.7, 22.326], [7.712, 5.948, 23.424], [6.869, 2.698, 17.423], [1.315, 7.704, 23.844], [8.968, 2.452, 21.843], [5.124, 0.702, 22.324], [6.298, 2.647, 19.494], [2.905, 0.555, 18.756], [7.187, 7.657, 12.141], [10.374, 0.705, 22.327], [2.526, 4.421, 19.352], [6.184, 7.657, 18.402], [8.249, 9.724, 19.917], [6.565, 7.7, 23.85], [0.597, 7.902, 18.594], [1.482, 0.959, 17.182], [7.713, 9.453, 23.421], [9.523, 2.429, 19.712], [10.075, 0.562, 20.271], [9.334, 9.146, 18.334], [2.462, 5.952, 23.421], [6.24, 9.451, 22.036], [2.461, 2.453, 23.429], [9.0, 4.204, 23.798], [9.848, 0.896, 16.763], [1.308, 0.702, 23.853], [9.805, 5.356, 15.238], [2.496, 8.161, 19.465], [7.33, 8.169, 16.753], [9.51, 8.053, 15.4], [8.999, 0.701, 23.799], [10.235, 7.504, 20.283], [10.253, 4.336, 20.138], [8.651, 5.79, 19.724], [6.557, 0.702, 23.85], [7.04, 5.368, 15.281], [3.75, 0.705, 23.798], [1.312, 4.206, 23.856], [10.377, 7.705, 22.322], [3.197, 2.523, 19.688], [3.376, 6.245, 19.493], [10.376, 4.201, 22.33], [1.159, 2.298, 18.863], [8.967, 5.954, 21.838], [9.004, 7.706, 23.791], [3.72, 5.95, 21.838], [2.461, 9.456, 23.419], [3.717, 2.457, 21.844], [5.124, 4.198, 22.329], [4.592, 9.048, 17.62], [6.241, 5.948, 22.039], [8.421, 6.414, 16.37], [1.852, 6.445, 17.802], [9.773, 6.242, 17.993], [0.82, 4.31, 17.789], [2.621, 2.364, 14.433], [4.953, 4.006, 20.254], [2.966, 8.022, 16.589], [4.538, 2.665, 18.175], [8.44, 2.667, 15.223], [7.662, 7.584, 19.851], [8.334, 4.248, 13.933], [4.547, 6.29, 17.812], [5.107, 1.14, 16.626], [5.591, 4.409, 16.7], [7.447, 0.561, 16.425], [7.77, 1.229, 19.607], [6.342, 9.599, 19.203], [2.5, 7.083, 14.718], [9.3, 3.052, 17.765], [4.694, 2.886, 15.373], [2.599, 3.564, 12.482], [3.59, 6.933, 12.744], [0.312, 6.921, 14.055]]}, "structure_after_r2SCAN": {"cell_angstrom": [10.5, 10.5, 29.0], "elements": "O O O O Si O Si O O O O O Si O O Si Si Si O Si Si O O O Si O Si O O Si O O O Si O O O O O Si Si O O Si O O O O O Si Si O O O O O O Si Si O Si O O O Si Si O O Si O O Si O Hf Hf O O O O O O O O O O O O Hf O O Hf Hf O O O Hf Hf O O Hf O Hf Hf O Hf Hf Hf Hf O O Hf O Hf O O O O O O O O O O Hf O O O O Hf Hf Hf Hf O O O O Hf O Hf O O Hf O O Y Y O Y O O O Dy O Dy Y O O O O O O O Dy Dy", "tags": "01001111001000010100011011110001001000001110110010001011111100011010110121211222221112211222122211121112112111222212111121112122211212222221211111111111111111111111", "positions_angstrom": [[7.958, 3.794, 7.504], [6.189, 8.664, 9.93], [5.118, 6.359, 5.204], [9.864, 5.05, 5.954], [2.868, 9.776, 9.373], [0.711, 2.834, 9.591], [3.516, 4.03, 11.038], [9.083, 0.585, 12.454], [9.252, 0.925, 7.656], [0.346, 1.408, 5.523], [4.855, 3.083, 11.396], [6.62, 9.999, 7.518], [1.799, 3.466, 8.467], [5.679, 4.941, 7.293], [5.818, 0.955, 5.345], [1.122, 8.281, 11.28], [1.825, 1.175, 6.2], [6.128, 8.784, 11.574], [1.164, 7.209, 6.411], [4.845, 2.131, 5.896], [5.746, 4.946, 5.66], [6.546, 3.62, 9.544], [7.357, 2.419, 11.808], [1.703, 10.051, 6.206], [1.012, 1.368, 10.207], [4.745, 8.529, 12.288], [7.909, 6.308, 11.568], [6.96, 4.928, 11.76], [5.318, 7.782, 7.534], [0.31, 5.913, 6.985], [3.46, 8.271, 5.859], [4.101, 5.52, 11.061], [8.858, 8.914, 8.685], [5.643, 9.071, 8.467], [2.497, 8.962, 10.738], [2.117, 8.838, 8.285], [7.311, 4.863, 5.196], [4.976, 3.59, 5.144], [1.847, 2.175, 7.488], [2.095, 8.552, 6.686], [9.35, 7.478, 9.234], [0.417, 9.222, 12.421], [7.976, 0.646, 9.964], [9.296, 1.217, 6.026], [9.18, 5.937, 12.465], [3.07, 3.744, 9.437], [4.357, 10.012, 8.785], [9.771, 6.56, 8.011], [8.248, 6.591, 10.015], [6.4, 3.652, 7.977], [5.002, 7.804, 5.934], [8.697, 2.614, 5.45], [0.097, 7.839, 10.153], [8.28, 0.032, 5.477], [-0.023, 0.192, 9.775], [1.408, 2.801, 15.814], [0.883, 9.175, 16.647], [9.084, 0.008, 8.965], [7.769, 0.836, 11.564], [1.518, 6.939, 12.038], [6.719, 10.214, 5.881], [3.318, 1.574, 5.622], [5.481, 2.404, 7.406], [1.027, 1.3, 11.838], [0.145, 0.304, 12.821], [8.514, 4.124, 6.008], [2.427, 0.798, 9.666], [6.064, 8.851, 5.256], [6.355, 3.534, 11.11], [6.648, 10.275, 12.008], [1.253, 4.799, 7.718], [8.113, 1.878, 16.314], [5.889, 2.37, 21.566], [3.871, 9.557, 19.112], [7.354, 2.367, 22.958], [0.612, 0.661, 14.277], [6.905, 5.704, 17.552], [0.636, 5.87, 21.569], [0.636, 9.374, 21.565], [0.639, 2.373, 21.575], [8.612, 9.383, 21.368], [3.4, 7.624, 23.324], [4.593, 0.928, 19.772], [2.909, 0.497, 15.484], [4.577, 7.523, 19.673], [6.206, 4.115, 23.388], [3.363, 9.384, 21.369], [8.613, 9.484, 16.022], [7.42, 3.853, 19.459], [3.398, 4.122, 23.335], [4.776, 7.618, 21.859], [7.359, 5.867, 22.957], [6.586, 2.53, 16.999], [0.961, 7.622, 23.377], [8.614, 2.371, 21.376], [4.77, 0.62, 21.858], [5.982, 2.546, 19.088], [2.62, 0.438, 18.234], [7.165, 7.631, 12.12], [10.02, 0.623, 21.86], [2.21, 4.3, 18.848], [5.9, 7.576, 17.963], [7.963, 9.637, 19.447], [6.212, 7.618, 23.384], [0.284, 7.8, 18.127], [1.192, 0.838, 16.612], [7.359, 9.371, 22.954], [9.237, 2.33, 19.228], [9.767, 0.46, 19.801], [9.032, 9.017, 17.87], [2.108, 5.87, 22.954], [5.886, 9.369, 21.569], [2.107, 2.371, 22.963], [8.646, 4.122, 23.331], [9.508, 0.778, 16.477], [0.955, 0.62, 23.387], [9.704, 5.133, 15.048], [2.248, 8.079, 18.881], [7.077, 8.041, 16.302], [9.297, 7.853, 15.007], [8.646, 0.619, 23.333], [9.955, 7.451, 19.828], [9.93, 4.238, 19.678], [8.325, 5.679, 19.284], [6.203, 0.62, 23.383], [6.889, 5.165, 14.879], [3.397, 0.623, 23.331], [0.958, 4.124, 23.389], [10.024, 7.623, 21.856], [2.862, 2.412, 19.182], [3.081, 6.101, 19.032], [10.022, 4.119, 21.863], [0.843, 2.176, 18.338], [8.613, 5.873, 21.372], [8.651, 7.624, 23.325], [3.366, 5.868, 21.372], [2.108, 9.374, 22.953], [3.364, 2.375, 21.377], [4.771, 4.116, 21.863], [4.387, 8.999, 17.159], [5.887, 5.866, 21.572], [8.159, 6.292, 15.988], [1.527, 6.322, 17.361], [9.467, 6.153, 17.593], [0.493, 4.213, 17.264], [2.542, 2.277, 14.072], [4.614, 3.946, 19.785], [2.738, 7.946, 16.29], [4.269, 2.57, 17.727], [8.187, 2.406, 14.802], [7.369, 7.5, 19.395], [8.306, 4.075, 13.665], [4.266, 6.203, 17.376], [4.888, 0.951, 16.266], [5.338, 4.266, 16.292], [7.155, 0.382, 16.011], [7.472, 1.142, 19.138], [6.049, 9.519, 18.77], [2.447, 6.82, 14.508], [8.977, 2.993, 17.304], [4.485, 2.763, 14.963], [2.517, 3.699, 12.251], [3.583, 6.803, 12.628], [0.263, 6.686, 13.907]]}, "notes_on_the_results": {"known_limit": "Where our DFT code holds a lanthanide's 4f shell in the core, it uses pslibrary's PAW files with an added f projector. That projector was set by agreement with VASP, so a repeat in VASP isn't wholly independent. "}, "run_times": ["melt and quench of 2 cells with the learned potential PET-MAD, 64 runs (164 atoms): 2,441 to 5,552 s each on 4 vCPUs (AMD EPYC, Intel Xeon).", "r²SCAN relaxation in our DFT code, 128 runs (164 atoms): 108 to 2,228 s each on 16 vCPUs (AMD EPYC, Intel Xeon).", "HSE06 single point in our DFT code, 4 runs (164 atoms): 458 to 1,429 s each on 16 vCPUs (AMD EPYC, Intel Xeon)."]}